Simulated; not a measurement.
{"material": "amorphous SiO₂/largely crystalline HfO₂ with an oxide layer of 75% Lu and 25% Ge", "family": "dipole layers between amorphous silica and largely crystalline hafnia", "design": {"dopant": "Ge", "codopant": "Lu", "share": 75}, "added_cations_1e14_per_cm2": {"Ge": 1.81, "Lu": 5.44}, "method": "Learned potentials made this structure. NEP89 quenched the two films, and PET-MAD relaxed them, and then, with every mass set to 25 u, melted the middle of the stack at 5000 K, held it at 3200 K for 4.5 ps, cooled it to 1400 K in 9 ps and then to 100 K, and relaxed it. r²SCAN at 500 eV (PAW, Γ point, dipole correction) then relaxed it for up to 12 steps, towards 0.12 eV/Å. Atoms tagged 0 stayed where the potentials put them, and those tagged 2 moved as one body. The undoped stacks' and crystalline oxides' values were calculated beforehand in the DFT code, with the same PAW files. A threshold shift is the vacuum step of a blank, which is the same stack with a layer of HfO₂, less this stack's.", "check_against_measurements": "This method missed its check: for six elements, differences between mean shifts were 0.32 V off, where 0.25 was allowed and predicting no change gives 0.44. That supports a large change's direction, and not its size. The other quantities are unchecked. No measured shift was compared for Ge. No measured shift was compared for Lu.", "limits": "There is no silicon channel, gate metal or fixed charge, and the layer was put at the interface by hand. The potentials have no explicit long-range electrostatics. PET-MAD's energies favour large dipoles more than r²SCAN's do, so it probably exaggerates differences between layers. The slab's free faces can set its gap. The melt's height is fixed by an assumed volume for each oxide, which the added thickness mostly repeats.", "note": "This is one small glass. Its step scatters from glass to glass by 0.6 to 1.2 V, depending on the layer, so only the mean of many is a prediction. A state's shares are as the DFT code divides it among the atoms, and another division would give other shares.", "zero_of_the_shifts": "The blank only adds HfO₂ to HfO₂, which should shift nothing, yet its vacuum step lies 0.26 ± 0.05 V from that of the stack with no layer, for an unknown cause. So the zero of these shifts is unsure by about that much, and those from the blank were mostly more negative than the measured ones. This layer's mean shift is negative from the blank and positive from the stack with no layer, so the calculation doesn't show which way it moves a threshold.", "threshold_shift_of_all_cells_V": {"mean": -0.256, "standard_error": 0.082, "cells": 127, "mean_from_the_stack_with_no_layer": 0.015}, "r2SCAN": {"vacuum_step_hafnia_less_silica_eV": -0.662, "slab_gap_eV": 3.819, "highest_filled_state_shares": {"O": 0.95, "Si": 0.0, "Hf": 0.05, "Ge": 0.0, "Lu": 0.0}, "lowest_empty_state_shares": {"O": 0.61, "Si": 0.04, "Hf": 0.1, "Ge": 0.16, "Lu": 0.1}, "threshold_shift_V": -0.441, "largest_force_left_eV_per_angstrom": 0.103, "dopants": {"Ge": {"effective_coordination_number": 3.92, "oxygen_bond_angstrom": 1.755, "share_of_its_oxygens_on_Si": 0.43, "share_of_its_oxygens_on_Hf": 0.29}, "Lu": {"effective_coordination_number": 5.0, "oxygen_bond_angstrom": 2.19, "share_of_its_oxygens_on_Si": 0.44, "share_of_its_oxygens_on_Hf": 0.59}}, "Si_O_Si_bridges": 38, "oxygens_on_one_Si": 20, "O_O_bonds": 0}, "structure_from_the_learned_potentials": {"cell_angstrom": [10.5, 10.5, 29.0], "elements": "O Si O Si O O Si Si O Si O Si O O O O Si O O O O Si Si O O O Si O O O O O Si O O O O Si O O O O Si O O Si Si Si O O O Si O O Si O O O O O O Si Si O O O O O Si Si Si Si O O O O O Hf O Hf O Hf O O O O Hf O O O Hf O O O Hf Hf O O O O O Hf O O O Hf O O O O O Hf Hf Hf Hf Hf Hf O O Hf O O O O Hf Hf O Hf O O Hf O Hf O O O O Hf Hf Hf O O O O Ge Lu O Ge O O O O O O O Lu Lu O Lu Lu O O Lu O O", "tags": "110001111000001110101000011001101010100010010100000011001001111111111100121211121111221212211211111221221222122112122122212212122222111122121211111111111111111111111", "positions_angstrom": [[9.637, 3.443, 10.975], [7.413, 10.439, 11.399], [5.775, 4.204, 5.512], [0.482, 7.724, 6.155], [7.397, 4.171, 7.522], [2.295, 2.199, 11.919], [2.25, 0.585, 12.011], [10.09, 9.543, 12.678], [8.485, 3.232, 14.308], [7.151, 4.893, 6.075], [1.87, 5.605, 8.391], [2.647, 4.184, 8.401], [4.549, 8.046, 6.413], [10.038, 4.964, 7.387], [7.392, 2.816, 9.64], [10.477, 5.286, 12.621], [5.752, 7.14, 9.859], [0.224, 9.252, 5.611], [7.276, 7.778, 9.832], [6.677, 8.81, 7.526], [3.106, 0.313, 13.451], [1.114, 0.074, 6.064], [10.056, 5.0, 5.756], [2.691, 8.866, 8.316], [0.391, 0.531, 7.432], [0.229, 8.08, 12.705], [3.146, 3.519, 11.391], [0.072, 7.45, 7.731], [1.223, 1.496, 5.282], [10.329, 5.844, 9.989], [9.613, 10.001, 14.163], [8.544, 4.627, 5.251], [3.098, 8.786, 9.927], [0.797, 4.043, 5.275], [2.804, 7.224, 13.75], [3.434, 2.932, 5.566], [7.077, 10.346, 9.798], [5.918, 7.465, 7.044], [4.088, 4.281, 7.666], [10.306, 6.548, 5.273], [6.033, 3.571, 15.971], [8.363, 1.619, 7.617], [0.286, 5.98, 8.411], [8.077, 5.461, 11.443], [2.669, 10.062, 6.117], [8.494, 10.189, 15.282], [9.507, 0.617, 8.239], [7.537, 9.067, 8.872], [5.611, 6.534, 8.336], [2.092, 7.518, 6.103], [8.942, 9.605, 8.344], [4.738, 3.371, 6.469], [7.879, 1.522, 11.686], [9.729, 1.232, 9.719], [7.131, 2.637, 8.006], [1.788, 3.089, 7.529], [8.772, 9.596, 11.728], [5.706, 2.26, 7.24], [6.842, 6.506, 6.107], [7.384, 3.11, 18.044], [4.674, 8.367, 10.011], [8.735, 2.226, 10.492], [6.113, 8.901, 19.088], [5.494, 6.091, 11.061], [2.563, 3.69, 9.896], [2.276, 7.636, 10.721], [5.928, 4.603, 13.474], [2.888, 10.205, 10.774], [5.091, 3.996, 14.732], [9.571, 5.057, 11.243], [1.808, 2.898, 5.891], [3.081, 8.616, 6.751], [1.163, 5.392, 15.494], [2.004, 8.983, 23.745], [1.541, 2.753, 19.039], [5.504, 8.981, 23.741], [5.185, 5.176, 19.871], [0.439, 6.556, 19.634], [2.154, 7.906, 19.617], [3.755, 2.584, 23.307], [5.603, 8.982, 17.44], [9.73, 4.756, 14.742], [8.891, 0.193, 19.827], [0.375, 0.218, 18.056], [3.757, 4.053, 21.916], [7.257, 4.052, 21.925], [5.581, 4.102, 18.234], [2.013, 6.54, 23.689], [4.281, 2.715, 14.171], [0.254, 4.056, 21.928], [7.254, 2.579, 23.312], [9.436, 3.694, 16.564], [5.96, 10.36, 19.859], [9.004, 6.539, 23.696], [3.69, 6.506, 19.591], [2.658, 6.651, 15.802], [4.167, 5.3, 15.09], [0.248, 5.278, 18.108], [8.387, 8.844, 16.218], [2.008, 3.732, 23.737], [7.258, 1.327, 21.725], [7.234, 1.621, 19.551], [3.763, 6.581, 21.731], [0.247, 1.33, 21.73], [1.906, 0.245, 20.118], [5.507, 5.17, 22.213], [0.252, 9.302, 21.931], [7.257, 6.58, 21.734], [8.942, 0.755, 16.448], [3.753, 9.301, 21.924], [9.002, 3.731, 23.745], [7.85, 2.478, 16.017], [1.557, 6.668, 12.282], [3.756, 7.832, 23.318], [1.902, 9.408, 18.35], [0.254, 7.835, 23.324], [9.004, 5.172, 22.221], [2.33, 8.412, 16.656], [5.506, 1.288, 23.677], [7.255, 7.832, 23.321], [3.753, 1.326, 21.725], [6.49, 1.015, 17.531], [7.257, 9.299, 21.927], [5.506, 6.537, 23.69], [8.847, 4.556, 18.432], [0.253, 2.584, 23.315], [5.064, 7.914, 19.71], [5.506, 10.415, 22.208], [0.257, 6.582, 21.739], [9.002, 8.983, 23.749], [2.003, 10.419, 22.214], [5.502, 3.729, 23.738], [9.122, 9.559, 18.073], [7.635, 8.452, 18.855], [6.121, 9.99, 12.181], [9.151, 5.616, 20.092], [2.003, 1.292, 23.682], [9.003, 10.419, 22.215], [0.198, 1.483, 19.659], [2.008, 5.172, 22.215], [2.03, 5.371, 20.139], [9.001, 1.288, 23.688], [2.873, 4.952, 12.189], [3.288, 5.88, 17.61], [5.027, 0.142, 17.229], [7.075, 7.133, 16.195], [3.861, 3.212, 17.808], [3.169, 1.535, 14.819], [5.547, 2.621, 19.738], [9.115, 2.789, 19.623], [5.69, 7.745, 14.52], [1.928, 2.245, 15.716], [0.714, 0.131, 12.216], [4.682, 3.165, 11.266], [7.079, 0.277, 14.784], [1.873, 3.892, 17.267], [5.357, 9.767, 14.014], [4.351, 0.398, 15.622], [4.726, 6.363, 13.144], [6.475, 4.105, 11.479], [7.144, 5.598, 17.72], [10.459, 8.21, 18.456], [3.471, 1.908, 19.587], [3.584, 0.236, 18.196], [8.544, 6.145, 15.123]]}, "structure_after_r2SCAN": {"cell_angstrom": [10.5, 10.5, 29.0], "elements": "O Si O Si O O Si Si O Si O Si O O O O Si O O O O Si Si O O O Si O O O O O Si O O O O Si O O O O Si O O Si Si Si O O O Si O O Si O O O O O O Si Si O O O O O Si Si Si Si O O O O O Hf O Hf O Hf O O O O Hf O O O Hf O O O Hf Hf O O O O O Hf O O O Hf O O O O O Hf Hf Hf Hf Hf Hf O O Hf O O O O Hf Hf O Hf O O Hf O Hf O O O O Hf Hf Hf O O O O Ge Lu O Ge O O O O O O O Lu Lu O Lu Lu O O Lu O O", "tags": "110001111000001110101000011001101010100010010100000011001001111111111100121211121111221212211211111221221222122112122122212212122222111122121211111111111111111111111", "positions_angstrom": [[9.616, 3.435, 10.918], [7.361, 10.431, 11.339], [5.775, 4.204, 5.512], [0.482, 7.724, 6.155], [7.397, 4.171, 7.522], [2.223, 2.146, 11.847], [2.185, 0.534, 11.931], [10.032, 9.479, 12.549], [8.305, 3.188, 14.108], [7.151, 4.893, 6.075], [1.87, 5.605, 8.391], [2.647, 4.184, 8.401], [4.549, 8.046, 6.413], [10.038, 4.964, 7.387], [7.379, 2.79, 9.63], [10.403, 5.242, 12.578], [5.752, 7.132, 9.853], [0.224, 9.252, 5.611], [7.271, 7.783, 9.833], [6.677, 8.81, 7.526], [3.013, 0.246, 13.371], [1.114, 0.074, 6.064], [10.056, 5.0, 5.756], [2.691, 8.866, 8.316], [0.391, 0.531, 7.432], [0.148, 8.008, 12.556], [3.12, 3.452, 11.373], [0.072, 7.45, 7.731], [1.223, 1.496, 5.282], [10.328, 5.844, 9.985], [9.555, 9.937, 14.03], [8.544, 4.627, 5.251], [3.101, 8.75, 9.91], [0.797, 4.043, 5.275], [2.704, 7.158, 13.655], [3.434, 2.932, 5.566], [7.036, 10.369, 9.735], [5.918, 7.465, 7.044], [4.088, 4.281, 7.666], [10.306, 6.548, 5.273], [5.833, 3.36, 15.807], [8.363, 1.619, 7.617], [0.286, 5.98, 8.411], [8.026, 5.437, 11.363], [2.669, 10.062, 6.117], [8.399, 10.135, 15.109], [9.507, 0.617, 8.239], [7.537, 9.067, 8.872], [5.611, 6.534, 8.336], [2.092, 7.518, 6.103], [8.942, 9.605, 8.344], [4.738, 3.371, 6.469], [7.864, 1.492, 11.662], [9.73, 1.213, 9.72], [7.131, 2.637, 8.006], [1.788, 3.089, 7.529], [8.704, 9.55, 11.614], [5.706, 2.26, 7.24], [6.842, 6.506, 6.107], [7.191, 2.905, 17.841], [4.682, 8.359, 10.005], [8.725, 2.199, 10.48], [5.91, 8.673, 18.88], [5.463, 6.051, 11.011], [2.56, 3.662, 9.876], [2.296, 7.58, 10.681], [5.795, 4.543, 13.401], [2.87, 10.168, 10.724], [4.914, 3.935, 14.623], [9.524, 5.041, 11.198], [1.808, 2.898, 5.891], [3.081, 8.616, 6.751], [1.022, 5.254, 15.349], [1.778, 8.754, 23.553], [1.311, 2.584, 18.886], [5.278, 8.752, 23.549], [4.958, 4.946, 19.7], [0.218, 6.378, 19.457], [1.955, 7.71, 19.446], [3.528, 2.355, 23.115], [5.327, 8.788, 17.246], [9.567, 4.671, 14.634], [8.685, -0.026, 19.634], [0.19, 0.045, 17.869], [3.531, 3.824, 21.724], [7.03, 3.823, 21.733], [5.388, 3.894, 18.062], [1.786, 6.311, 23.497], [3.981, 2.753, 14.044], [0.027, 3.827, 21.736], [7.027, 2.35, 23.12], [9.264, 3.543, 16.385], [5.769, 10.117, 19.663], [8.777, 6.31, 23.504], [3.472, 6.295, 19.425], [2.485, 6.532, 15.684], [4.114, 5.3, 15.037], [0.016, 5.142, 17.919], [8.214, 8.772, 15.984], [1.781, 3.503, 23.545], [7.032, 1.098, 21.533], [7.042, 1.413, 19.359], [3.536, 6.352, 21.539], [0.02, 1.101, 21.538], [1.689, 0.056, 19.935], [5.28, 4.942, 22.021], [0.025, 9.073, 21.739], [7.031, 6.351, 21.542], [8.833, 0.671, 16.294], [3.526, 9.072, 21.732], [8.776, 3.502, 23.553], [7.683, 2.341, 15.792], [1.491, 6.598, 12.192], [3.529, 7.604, 23.126], [1.699, 9.229, 18.205], [0.028, 7.606, 23.132], [8.778, 4.942, 22.029], [2.171, 8.296, 16.501], [5.279, 1.058, 23.485], [7.028, 7.603, 23.129], [3.527, 1.098, 21.533], [6.383, 0.739, 17.393], [7.03, 9.07, 21.735], [5.279, 6.308, 23.498], [8.634, 4.366, 18.249], [0.026, 2.354, 23.123], [4.891, 7.668, 19.511], [5.279, 10.186, 22.016], [0.03, 6.353, 21.547], [8.776, 8.754, 23.557], [1.776, 10.19, 22.022], [5.275, 3.5, 23.546], [8.943, 9.41, 17.868], [7.413, 8.221, 18.515], [6.051, 9.984, 12.084], [8.932, 5.406, 19.906], [1.776, 1.062, 23.49], [8.776, 10.19, 22.023], [-0.016, 1.292, 19.477], [1.781, 4.943, 22.023], [1.798, 5.166, 19.944], [8.774, 1.06, 23.496], [2.838, 4.886, 12.151], [3.055, 5.704, 17.461], [4.844, -0.013, 17.123], [6.896, 7.054, 16.112], [3.649, 3.043, 17.625], [3.008, 1.474, 14.736], [5.345, 2.392, 19.532], [8.903, 2.586, 19.435], [5.627, 7.739, 14.366], [1.706, 2.1, 15.604], [0.65, 0.066, 12.088], [4.654, 3.066, 11.236], [7.026, 0.332, 14.594], [1.657, 3.758, 17.134], [5.266, 9.757, 13.913], [4.283, 0.428, 15.507], [4.646, 6.342, 13.061], [6.439, 4.046, 11.454], [6.915, 5.394, 17.538], [10.258, 8.051, 18.291], [3.242, 1.756, 19.429], [3.381, 0.082, 18.047], [8.398, 6.061, 15.054]]}, "run_times": ["melt and quench of 2 cells with the learned potential PET-MAD, 64 runs (165 atoms): 2,014 to 6,081 s each on 4 vCPUs (AMD EPYC, Intel Xeon).", "r²SCAN relaxation, 128 runs (165 atoms): 111 to 1,196 s each on 16 vCPUs (AMD EPYC, Intel Xeon).", "HSE06 single point, 4 runs (165 atoms): 721 to 975 s each on 16 vCPUs (AMD EPYC, Intel Xeon)."]}